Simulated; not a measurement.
{"formula": "PbTaNbO6", "space_group": "P-31c", "property": "refractive index and optical absorption", "method": {"name": "r²SCAN by independent particles, moved to HSE06's gap, without excitons, local fields, phonons or spin–orbit coupling", "program": "dft", "known_error": "In our tests on 54 crystals with direct gaps over 1.2 eV, it missed the refractive index measured below the gap by 3% on average, while Abbe numbers were about a quarter too high, and absorption near the edge was often only half the measured."}, "notes": ["If p, d or f levels of Pb form a band edge, spin–orbit coupling mixes them, which can brighten a weak or forbidden transition, though not one that parity forbids, and can shrink the spread between polarisations.", "The onsets share the error of HSE06's gap. In our tests on 25 oxides of early transition metals to which it gave 2 to 4 eV, HSE06 missed the measured gap, mostly an edge of absorption, by 0.4 eV on average, and was usually too wide.", "The remaining notes are on the crystal's structure and ground state.", "The gap in r²SCAN is typically 20 to 30% too narrow, by our tests.", "With spin–orbit coupling a gap in r²SCAN is usually too narrow, so it needn't be nearer the real one than the gap without."], "caution": "Some of these results are doubtful; see the notes after them.", "values": {"refractive_index_at_long_wavelengths": 2.18, "electronic_permittivity": 4.77, "refractive_index_at_589_nm": 2.26, "refractive_index_at_589_nm_by_polarisation": {"across c": 2.27, "along c": 2.22}, "birefringence_at_long_wavelengths": 0.055, "birefringence_at_589_nm": 0.053, "abbe_number": 23, "onset_of_direct_absorption_at_1_per_μm_eV": 4.2, "onset_above_band_gap_eV": 0.73, "onset_of_direct_absorption_at_10_per_μm_eV": 4.62, "direct_absorption_at_589_nm_per_μm": 0, "efficiency_of_an_ideal_solar_cell_0.5_μm_thick_by_direct_absorption_percent": 0.0}, "structure": {"cell": {"a": 5.33, "c": 10.611}, "sites": [["Pb", "2b", 0, 0, 0], ["Ta", "2c", "1/3", "2/3", 0.25], ["Nb", "2d", "2/3", "1/3", 0.25], ["O", "12i", 0.0004, 0.384, 0.1466]], "relaxed_in": "r²SCAN", "starting_structure": "a calculated one from the Alexandria database"}, "ground_state": {"method": "r²SCAN", "program": "dft", "energy_above_hull_meV_per_atom": 31, "magnetic_order": "none"}, "notes_on_the_results": {"notes": ["Every transition is moved up by 0.86 eV, which makes the least direct gap 3.83 eV, as in HSE06. The band gap in HSE06 is 3.47 eV, and without phonons nothing is absorbed between the two.", "The transition across r²SCAN's least direct gap, at Γ, is forbidden or nearly so: its Kane energy 2|p|²/m is under 0.01 eV. The first transition at that point whose mean Kane energy is 1 eV or more lies 1.74 eV higher.", "Direct absorption that is under 1 per μm, but can still matter in a thick piece, begins at the least direct gap of 3.83 eV.", "Some polarisation reaches 1 per μm at 4.07 eV, and at 4.36 eV all of them do, a spread of 0.29 eV. By axis, it is first reached at 4.07 eV across c and 4.36 eV along c.", "Up to 11 eV, the mean ε₂, smoothed by 0.1 eV, has peaks of 3.7 at 5.0 eV, 7.9 at 6.2 eV, 7.0 at 7.6 eV and 4.0 at 10.6 eV.", "Spin–orbit coupling, which is left out, narrows the least direct gap by 0.30 eV, and may move the onsets by as much."]}, "run_times": {"this_property": ["HSE06 single point with band energies (18 atoms, 48 k-points, bands at 2 k-points): 37 s on 16 vCPUs (Intel Xeon).", "r²SCAN single point with independent-particle optics (18 atoms, 75 k-points, 152 bands, k·p interpolation between the k-points): 95 s on 4 vCPUs (Intel Xeon).", "r²SCAN single point with independent-particle optics (18 atoms, 75 k-points, 1 k-point for the optics, 49 empty bands): 23 s on 4 vCPUs (Intel Xeon).", "Together these used 18 vCPU-minutes."]}}